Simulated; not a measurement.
{"formula": "AuScGeS3", "space_group": "Cmcm", "property": "electric field gradients and quadrupole couplings", "method": {"name": "r²SCAN", "program": "dft", "known_error": "These runs use's own PAW data, which differ from the ground state's."}, "notes": ["The gradients are for atoms at rest. Vzz is the tensor's principal value of largest size. A coupling is the size of eQVzz/h, for the isotope's tabulated quadrupole moment Q (Stone, IAEA, INDC(NDS)-0833, 2021). A site's number counts its element's sites in the structure's order.", "Spin–orbit coupling is left out, which can move the gradients at and beside Au. In our tests it moved some heavy elements' by next to nothing, and Bi's in Bi₂Se₃ by over half."], "structure": {"cell": {"a": 3.738, "b": 13.53, "c": 9.896}, "sites": [["Au", "4c", 0, 0.3355, 0.25], ["Sc", "4a", 0, 0, 0], ["Ge", "4c", 0, 0.6799, 0.25], ["S", "4c", 0, 0.0563, 0.25], ["S", "8f", 0, 0.3688, 0.0187]], "relaxed_in": "r²SCAN", "starting_structure": "a calculated one from the Open Quantum Materials Database"}, "values": {"sites": {"Au": {"Vzz_1e21_V_per_m2": -41.4, "asymmetry": 0.11, "Vzz_axis": "along c (towards a neighbouring S)", "isotope": "197Au", "quadrupole_coupling_size_MHz": 547, "highest_NQR_line_MHz": 274}, "Sc": {"Vzz_1e21_V_per_m2": 2.83, "asymmetry": 0.18, "isotope": "45Sc", "quadrupole_coupling_size_MHz": 15.1, "highest_NQR_line_MHz": 3.22}, "Ge": {"Vzz_1e21_V_per_m2": 8.5, "asymmetry": 0.41, "isotope": "73Ge", "quadrupole_coupling_size_MHz": 40.3, "highest_NQR_line_MHz": 6.62}, "S1": {"Vzz_1e21_V_per_m2": -7.23, "asymmetry": 0.62, "isotope": "33S", "quadrupole_coupling_size_MHz": 12.1, "highest_NQR_line_MHz": 6.44}, "S2": {"Vzz_1e21_V_per_m2": 11.2, "asymmetry": 0.34, "isotope": "33S", "quadrupole_coupling_size_MHz": 18.9, "highest_NQR_line_MHz": 9.61}}}, "ground_state": {"method": "r²SCAN", "program": "dft", "energy_above_hull_meV_per_atom": 96, "magnetic_order": "none"}, "notes_on_the_results": {"notes": ["By Löwdin's projections in the DFT code, Au's d orbitals hold 9.61 electrons, and dxy + dx²−y² − (dxz + dyz)/2 − dz² is +0.19, with z along the axis of Vzz. These counts move charge from anions to cations, so they compare only between sites with like neighbours, and to about 0.03 electron. A positive imbalance makes Vzz more positive, but uneven p orbitals, which aren't counted, often outweigh it.", "The gradient at Au is less sure than the known error says. Those of linear gold(I) were 11 to 38% too small, and those of square-planar gold(III) up to 1.9 mm/s off, most of all where the measured one is near zero.", "The remaining notes are on the crystal's structure and ground state.", "At its size, the gap in r²SCAN is typically 20 to 40% too narrow, by our tests, and can be under half the real one."]}, "run_times": {"this_property": ["r²SCAN single point with electric field gradients (12 atoms, 160 k-points): 29 s on 4 vCPUs (Intel Xeon).", "r²SCAN single point (12 atoms, 160 k-points): 25 s on 4 vCPUs (AMD EPYC).", "Together these used 3.6 vCPU-minutes."]}}